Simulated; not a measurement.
{"formula": "ZnS", "space_group": "P6_3mc", "property": "point defect", "of": {"defect": "interstitial Zn"}, "method": {"name": "HSE06 supercell at one k-point, with the atoms relaxed from where r²SCAN left them after a search in PBEsol, and corrected for its size, with r²SCAN's changes of energy in a larger supercell of 96 atoms", "program": "VASP 6.6.1, with our DFT code for the band gap and the permittivities, and pydefect 0.10.1 for the correction", "known_error": "This sort of defect wasn't checked systematically, but donors' levels deeper than 0.1 eV were 0.3 eV from measured ones on average, and anion vacancies' 0.5 eV; those tests had no larger supercell and no relaxation in the hybrid."}, "notes": ["Charges from +2 to 0 were calculated, in a supercell of 48 atoms whose images lie 9.8 Å apart. There, at one mean-value k-point, away from Γ, VASP relaxed nine defect structures with PBEsol, and then, with r²SCAN, the best at each charge that the defect held. A relaxation stops, often at its first step in the second functional, once it is predicted to gain under 4 meV more in the first or 8 meV in the second, and that gain is counted. One that runs out of steps may have up to 50 meV left. The size correction (after Kumagai and Oba) uses a static permittivity of 8.2 to 8.8 by axis.", "Each charge's spin was chosen at a k-point that splits degenerate levels, and in PBEsol unless another came close there, so a higher one may be the true one. Only the nearest neighbours are listed, so longer bonds may be left out.", "The remaining notes are on the crystal's structure and ground state.", "The gap in r²SCAN is typically 20 to 30% too narrow, by our tests."], "caution": "Some of these results are doubtful; see the notes after them.", "structure": {"cell": {"a": 3.806, "c": 6.245}, "sites": [["Zn", "2b", "1/3", "2/3", 0], ["S", "2b", "1/3", "2/3", 0.3743]], "relaxed_in": "r²SCAN", "starting_structure": "a measured one from the Crystallography Open Database"}, "values": {"host_band_gap_eV": 3.44, "stable_charges": [2, 1, 0], "further_charges_may_be_stable": true, "transition_levels": [{"charges": "+2/+1", "above_valence_band_eV": 1.99, "below_conduction_band_eV": 1.44}, {"charges": "+1/0", "above_valence_band_eV": 2.48, "below_conduction_band_eV": 0.95}], "capture_of_a_carrier": {"charge_before": 1, "captures": "hole", "zero_phonon_line_eV": 1.99, "relaxation_energy_eV": 0.58, "mean_phonon_energy_meV": 34, "huang_rhys_factor": 17.2, "classical_barrier_to_nonradiative_capture_eV": 0.86, "emission_peak_if_radiative_eV": 1.41, "emission_width_at_300_K_eV": 0.44}}, "ground_state": {"method": "r²SCAN", "program": "our DFT code", "energy_above_hull_meV_per_atom": 0, "magnetic_order": "none"}, "notes_on_the_results": {"notes": ["VASP then relaxed the perfect cell and three of the defect's structures in HSE06, on the same lattice. The perfect cell's atoms hardly moved. The valence-band top is the perfect cell's highest level, moved by r²SCAN's step from its k-point to the true top, and the gap of 3.4 eV is HSE06's by our DFT code.", "With r²SCAN, VASP also relaxed the states that are stable or nearly so in a larger supercell, of 96 atoms whose images lie 12.5 Å apart, and corrected them likewise. That changed their energies by +0.04 eV at +2, −0.04 eV at +1 and −0.03 eV at 0. HSE06 wasn't run in that cell, and its energies at those charges are given the same changes.", "As the Fermi level rises through the gap, the defect's charge goes from +2 to +1, then 0. (+2/+1) lies 1.99 eV above the valence-band top and 1.44 eV below the conduction-band bottom. (+1/0) lies 2.48 eV above the valence-band top and 0.95 eV below the conduction-band bottom. No negative state was found to be stable in the gap.", "Counting from the valence-band top, the study from r²SCAN's energies, in the same gap, has (+2/+1) at 1.89 eV; (+1/0) at 2.38 eV.", "At a charge of +2, it has 3 S at 2.39 Å and 3 Zn at 2.74 Å. At a charge of +1, with one unpaired electron and 46% of the atoms' spin on one Zn, it has 3 S at 2.47 Å and 6 Zn at 2.63 to 2.96 Å. At a charge of 0, it has 6 Zn at 2.54 to 2.92 Å and 3 S at 2.58 Å.", "The defect's own relaxation in HSE06 gained 0.03 eV at +2, 0.01 eV at +1 and 0.02 eV at 0.", "At a charge of +1 the defect can capture a hole from the valence-band top, which frees 1.99 eV. The atoms then move, by 2.8 amu^½ Å in mass-weighted distance, and give 0.58 eV to phonons, so the emission peaks at 1.41 eV. Of that relaxation, 0.23 eV is the correction for the cell's size, mostly for the ions' polarisation beyond it. The motion and its forces are only those within the cell. By the forces that set off that motion, the phonons' mean energy is 34 meV, and so the Huang–Rhys factor is 17. That makes the band 0.33 eV wide at half its height in the cold, and 0.44 eV at 300 K. The two states' parabolas cross 0.86 eV up, which is the classical barrier to capture without light. Any error in HSE06's gap passes into these energies. Stiff modes rule the phonons' mean energy, so the Huang–Rhys factor is a lower bound. In our one test, HSE06 put the emission of C in GaN 0.6 eV too low.", "No run was made at a negative charge, since the search stops where PBEsol shows no level of the defect's own for more electrons, so such a state isn't ruled out.", "HSE06 often makes so wide a gap too narrow, by a few tenths of an eV or, in the widest, by over 2 eV, so levels may lie further from one edge or both than is given, and one just inside the true gap may be missed.", "Another form of this crystal is 3 meV per atom lower, so this one may be unstable to a distortion that this supercell can't hold."]}, "run_times": {"this_property": ["Our DFT code, r²SCAN single point (4 atoms, 144 k-points): 4 s on 4 vCPUs (Intel Xeon 6975P-C).", "Our DFT code, HSE06 single point (4 atoms, 144 k-points): 5 s on 16 vCPUs (AMD EPYC).", "Our DFT code, r²SCAN single point with band energies (4 atoms, 320 k-points, bands at 4 k-points): 2 s on 4 vCPUs (AMD EPYC 9R45).", "Our DFT code, r²SCAN DFPT Γ-point phonons, permittivity and Born charges with their ground state (4 atoms, 245 k-points, further k-points of its own for the field's response): 39 s on 4 vCPUs (Intel Xeon Platinum 8488C).", "pydefect, finite-size charge corrections, 14 runs: 2 to 3 s each on 4 vCPUs (AMD EPYC), summing to 33 s.", "Its runs, timed or not, include those on the perfect crystal, and the semilocal search for the defect's structures."]}}